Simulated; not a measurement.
{"formula": "Sc2TeS2", "space_group": "Immm", "property": "point defect", "of": {"defect": "interstitial Te"}, "method": {"name": "DD-RSH-CAM supercell at one k-point, with the atoms held where r²SCAN+rVV10 left them after a search in PBEsol, and corrected for its size", "program": "VASP 6.6.1, with our DFT code for the band gap and the permittivities, and pydefect 0.10.1 for the correction"}, "notes": ["Charges from +4 to −2 were calculated, in a supercell of 50 atoms whose images lie 10.9 Å apart. There, at one mean-value k-point, away from Γ, VASP relaxed 32 defect structures with PBEsol, and then, with r²SCAN+rVV10, the best at each charge that the defect held. A relaxation stops, often at its first step in the second functional, once it is predicted to gain under 4 meV more in the first or 8 meV in the second, and that gain is counted. One that runs out of steps may have up to 50 meV left. The size correction (after Kumagai and Oba) uses a static permittivity of 17 to 24 by axis.", "Only its likeliest places were calculated, so a lower one may have been missed. Only the nearest neighbours are listed, so longer bonds may be left out.", "The remaining notes are on the crystal's structure and ground state.", "Without spin–orbit coupling, a narrow gap in r²SCAN+rVV10 of a compound of Sb, Te, Hg or Tl can be too wide as well as too narrow."], "values": {"host_band_gap_eV": 1.77, "stable_charges": [4, 0], "further_charges_may_be_stable": true, "transition_levels": [{"charges": "+4/0", "above_valence_band_eV": 0.12, "below_conduction_band_eV": 1.65}]}, "structure": {"cell": {"a": 3.9, "b": 5.079, "c": 12.531}, "sites": [["Sc", "4i", 0, 0, 0.1707], ["Te", "2b", 0, 0.5, 0.5], ["S", "4j", 0.5, 0, 0.3044]], "relaxed_in": "r²SCAN+rVV10", "starting_structure": "a calculated one, made by putting other elements into a structure from the Materials Project or the Crystallography Open Database and relaxing it with the learned potential PET-OMat"}, "ground_state": {"method": "r²SCAN+rVV10", "program": "our DFT code", "energy_above_hull_meV_per_atom": 25, "magnetic_order": "none"}, "notes_on_the_results": {"notes": ["VASP then ran DD-RSH-CAM on five of the defect's structures and on the perfect cell, with the atoms held. Those are the states that were stable in r²SCAN or might become so, and the hybrid hasn't tested any other charge. The valence-band top is the perfect cell's highest level, moved by r²SCAN's step from its k-point to the true top, and the gap of 1.8 eV is DD-RSH-CAM's by our DFT code. These values leave out spin–orbit coupling, which narrows the ground state's gap by 0.08 eV. DD-RSH-CAM's share of exact exchange falls from 100% at short range to 11% at long range, which is the inverse of the crystal's electronic permittivity, and is half way between at 0.4 Å.", "As the Fermi level rises through the gap, the defect's charge goes from +4 to 0. (+4/0) lies 0.12 eV above the valence-band top and 1.65 eV below the conduction-band bottom. It takes more than one electron at once (negative U), and there the charge +3 lies 0.24 eV higher, +2 lies 0.46 eV higher and +1 lies 0.16 eV higher. No negative state was found to be stable in the gap.", "Counting from the valence-band top, the study from r²SCAN+rVV10's energies, in HSE06's gap of 1.5 eV, has no level in the gap.", "At a charge of 0, it has 1 Te at 2.79 Å and 4 Sc at 3.06 to 3.10 Å, and one Te atom has moved 1.4 Å away from it. At a charge of +4, it has 2 S at 2.61 Å and 4 Te at 3.08 Å.", "At a charge of +4 at least one starting structure didn't settle, or rearranged the whole cell, and is left out. That near the valence-band top, and at so high a charge, (+4/0) may not lie in the gap at all, given the error of the correction for the cell's size. The search stops at a charge of +4, though the defect has more electrons to lose. So a level may be missing where the Fermi level is low."], "on_the_method": {"known_error": "This sort of defect wasn't checked systematically, but donors' levels deeper than 0.1 eV were 0.4 eV from measured ones on average, and anion vacancies' 0.2 eV."}}, "run_times": {"this_property": ["Our DFT code, r²SCAN DFPT permittivity and Born charges with their ground state (5 atoms, 144 k-points, 576-point k-mesh for the density and further k-points of its own for the field's response): 72 s on 4 vCPUs (AMD EPYC).", "Our DFT code, RPA@r²SCAN dielectric matrix at one q-point with its ground state (5 atoms, 9 k-points, 1,114 empty bands, 150 eV screening cutoff): 15 s on 16 vCPUs (Intel Xeon).", "Our DFT code, DD-RSH-CAM single point (5 atoms, 144 k-points): 43 s on 16 vCPUs (Intel Xeon).", "Our DFT code, DD-RSH-CAM's screened stand-in single point with band energies (5 atoms, 144 k-points, bands at 6 k-points): 74 s on 16 vCPUs (Intel Xeon).", "Our DFT code, r²SCAN single point, 2 runs (5 atoms): 5 s (72 k-points) and 12 s (320 k-points) on 4 vCPUs (AMD EPYC).", "Our DFT code, r²SCAN single point with band energies, 3 runs (5 atoms, 72 k-points): from 7 s (bands at 12 k-points) to 46 s (bands at 109 k-points) on 4 vCPUs, summing to 61 s.", "Our DFT code, HSE06 single point with band energies (5 atoms, 144 k-points, bands at 6 k-points): 1.8 min on 16 vCPUs (Intel Xeon).", "Our DFT code, r²SCAN single point with band energies (5 atoms, 243 k-points, bands at 4 k-points): 4 s on 4 vCPUs (AMD EPYC 9R45).", "Our DFT code, r²SCAN DFPT Γ-point phonons, permittivity and Born charges with their ground state (5 atoms, 144 k-points, 576-point k-mesh for the density and further k-points of its own for the field's response): 1.9 min on 4 vCPUs (Intel Xeon Platinum 8375C).", "pydefect, finite-size charge corrections, 32 runs: 1 to 5 s each on 4 vCPUs, summing to 96 s.", "Its runs, timed or not, include those on the perfect crystal, and the semilocal search for the defect's structures."]}}